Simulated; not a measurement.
{"formula": "BaSnP2Se8", "space_group": "P-3", "property": "electric field gradients and quadrupole couplings", "method": {"name": "r²SCAN+rVV10", "program": "dft", "known_error": "In our tests on 74 crystals, 83 quadrupole couplings of various elements lay typically 10% from the measured ones, and within 25% four times in five, though small ones can be far off."}, "notes": ["The gradients are for atoms at rest. Vzz is the tensor's principal value of largest size. A coupling is the size of eQVzz/h, for the isotope's tabulated quadrupole moment Q (Stone, IAEA, INDC(NDS)-0833, 2021). A site's number counts its element's sites in the structure's order.", "Spin–orbit coupling is left out, which can move the gradients at and beside Sn. In our tests it moved some heavy elements' by next to nothing, and Bi's in Bi₂Se₃ by over half."], "caution": "Some of these results are doubtful; see the notes after them.", "structure": {"cell": {"a": 6.276, "c": 9.276}, "sites": [["Ba", "1a", 0, 0, 0], ["Sn", "1b", 0, 0, 0.5], ["P", "2d", "1/3", "2/3", 0.252], ["Se", "2d", "1/3", "2/3", 0.0204], ["Se", "6g", 0.0174, 0.3478, 0.6835]], "relaxed_in": "r²SCAN+rVV10", "starting_structure": "a calculated one from the Alexandria database"}, "values": {"sites": {"Ba": {"Vzz_1e21_V_per_m2": 1.0, "asymmetry": 0.0, "Vzz_axis": "along c", "isotope": "137Ba", "quadrupole_coupling_size_MHz": 5.69, "highest_NQR_line_MHz": 2.84}, "Sn": {"Vzz_1e21_V_per_m2": -0.52, "asymmetry": 0.0}, "P": {"Vzz_1e21_V_per_m2": -2.09, "asymmetry": 0.0}, "Se1": {"Vzz_1e21_V_per_m2": 45.5, "asymmetry": 0.0}, "Se2": {"Vzz_1e21_V_per_m2": 40.2, "asymmetry": 0.87}}}, "ground_state": {"method": "r²SCAN+rVV10", "program": "dft", "energy_above_hull_meV_per_atom": 84, "magnetic_order": "none"}, "notes_on_the_results": {"notes": ["Where the asymmetry is near 1, Vzz's sign and axis say little.", "The remaining notes are on the crystal's structure and ground state.", "In r²SCAN+rVV10, a gap as narrow as this crystal's is often half the real one, or less."]}, "run_times": {"this_property": ["r²SCAN+rVV10 single point with electric field gradients (12 atoms, 150 k-points): 10 s on 16 vCPUs (AMD EPYC)."]}}